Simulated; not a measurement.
{"formula": "La2CuBi4", "space_group": "P-4m2", "property": "plasma frequency and Fermi velocity", "method": {"name": "r²SCAN+rVV10", "program": "The DFT code and BoltzTraP2 26.3.1", "known_error": "In our tests on 28 metals, its plasma frequencies missed the measured ones by 13% in the median and were mostly too high, most of all in the magnets Fe and FeSn, at 1.7 and 2.6 times the measured."}, "notes": ["BoltzTraP2 interpolated the bands from 1575 irreducible k-points. The sums over the Fermi surface are at 300 K, without spin–orbit coupling. The plasma frequency is Drude's, unscreened. All electrons are taken to have one mean free path λ, which isn't calculated. Correlations that make electrons heavier are left out."], "values": {"plasma_frequency_eV": 4.83, "rms_fermi_velocity_1e5_m_per_s": 8.16, "resistivity_times_mean_free_path_1e-16_ohm_m2": 18.9, "lowest_plasma_frequency_eV": 1.84, "highest_plasma_frequency_eV": 5.77, "resistivity_times_mean_free_path_along_best_axis_1e-16_ohm_m2": 13.5, "resistivity_times_mean_free_path_along_worst_axis_1e-16_ohm_m2": 97.6}, "structure": {"cell": {"a": 4.572, "c": 9.888}, "sites": [["La", "2g", 0, 0.5, 0.2305], ["Cu", "1a", 0, 0, 0], ["Bi", "1c", 0.5, 0.5, 0.5], ["Bi", "1d", 0, 0, 0.5], ["Bi", "2g", 0, 0.5, 0.8606]], "relaxed_in": "r²SCAN+rVV10", "starting_structure": "a calculated one, made by putting other elements into a structure from the Materials Project or the Crystallography Open Database and relaxing it with the learned potential PET-OMat"}, "ground_state": {"method": "r²SCAN+rVV10", "program": "dft", "energy_above_hull_meV_per_atom": 10, "magnetic_order": "none"}, "notes_on_the_results": {"notes": ["The plasma frequency is 5.77 eV in the ab plane and 1.84 along c, with a root mean square of 4.83. On their own k-mesh, these sums have 0.40 states per eV and atom at the Fermi level.", "The resistivity times λ is 13.5 × 10⁻¹⁶ Ω m² in the ab plane and 97.6 along c, with a harmonic mean of 18.9."]}, "run_times": {"this_property": ["r²SCAN+rVV10 single point with band energies (7 atoms, 216 k-points, bands at 50 k-points): 29 s on 4 vCPUs (AMD EPYC).", "r²SCAN+rVV10 single point with band energies, 8 runs (7 atoms, 216 k-points): from 10 s (bands at 108 k-points) to 85 s (bands at 1,575 k-points) on 16 vCPUs, summing to 4.1 min.", "BoltzTraP2, band interpolation and Boltzmann transport, 5 runs (7 atoms, 5 bands): from 5 s (50 irreducible k-points) to 23 s (1,575 irreducible k-points) on 4 vCPUs (AMD EPYC), summing to 47 s.", "Together these used 71 vCPU-minutes."]}}